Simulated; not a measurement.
{"formula": "La2YCBi", "space_group": "P4/mmm", "property": "Bader charges", "method": {"name": "r²SCAN+rVV10, with Bader's analysis of the density", "program": "our DFT code", "known_error": "In our tests on over 100 crystals, our DFT code's and VASP's mean charges of an element differed by 0.01 e in the median, and by about 0.3 e at most, in perchlorates, where our DFT code's match a calculation with all the electrons."}, "notes": ["A Bader charge is not an oxidation state: in a salt it's usually smaller, and in an alloy it also counts how the atoms share the space.", "Our own script averages the atoms' charges, and gives any maximum of the density on a bond between two like atoms of a non-metal or metalloid to those atoms.", "Electrons between the atoms, as in an electride, count as an atom's unless the density has a maximum there.", "The values leave out spin–orbit coupling."], "structure": {"cell": {"a": 5.219, "c": 4.909}, "sites": [["La", "2e", 0, 0.5, 0.5], ["Y", "1a", 0, 0, 0], ["C", "1b", 0, 0, 0.5], ["Bi", "1c", 0.5, 0.5, 0]], "relaxed_in": "r²SCAN+rVV10", "starting_structure": "a calculated one from the Alexandria database"}, "values": {"mean_charges_e": {"La": 1.27, "Y": 1.5, "C": -2.16, "Bi": -1.88}, "mean_basin_volumes_Å3": {"La": 24.6, "Y": 18.7, "C": 18.6, "Bi": 47.2}}, "ground_state": {"method": "r²SCAN+rVV10", "program": "our DFT code", "energy_above_hull_meV_per_atom": 99, "magnetic_order": "none"}, "run_times": {"this_property": ["Our DFT code, r²SCAN+rVV10 single point with Bader charges (5 atoms, 640 k-points): 12 s on 4 vCPUs (AMD EPYC)."]}}